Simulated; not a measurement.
{"formula": "Ti9Zn2Ga", "space_group": "P4/mmm", "property": "plasma frequency and Fermi velocity", "method": {"name": "r²SCAN", "program": "The DFT code and BoltzTraP2 26.3.1", "known_error": "In our tests on 28 metals, its plasma frequencies missed the measured ones by 13% in the median and were mostly too high, most of all in the magnets Fe and FeSn, at 1.7 and 2.6 times the measured."}, "notes": ["BoltzTraP2 interpolated the bands from 972 irreducible k-points. The sums over the Fermi surface are at 300 K, without spin–orbit coupling. The plasma frequency is Drude's, unscreened. All electrons are taken to have one mean free path λ, which isn't calculated. Correlations that make electrons heavier are left out.", "These are the figures of the magnetic order that is given, and can change much with that order.", "The remaining notes are on the crystal's structure and ground state.", "r²SCAN can give a metal moments that are too large, or that the real one lacks, and can choose the wrong order."], "values": {"plasma_frequency_eV": 2.47, "rms_fermi_velocity_1e5_m_per_s": 2.13, "resistivity_times_mean_free_path_1e-16_ohm_m2": 18.6, "lowest_plasma_frequency_eV": 2.36, "highest_plasma_frequency_eV": 2.68, "resistivity_times_mean_free_path_along_best_axis_1e-16_ohm_m2": 17.4, "resistivity_times_mean_free_path_along_worst_axis_1e-16_ohm_m2": 19.3}, "structure": {"cell": {"a": 4.022, "c": 11.981}, "sites": [["Ti", "1a", 0, 0, 0], ["Ti", "2e", 0, 0.5, 0.5], ["Ti", "2g", 0, 0, 0.3339], ["Ti", "4i", 0, 0.5, 0.1662], ["Zn", "2h", 0.5, 0.5, 0.3338], ["Ga", "1c", 0.5, 0.5, 0]], "relaxed_in": "r²SCAN", "starting_structure": "a calculated one from the Alexandria database"}, "ground_state": {"method": "r²SCAN", "program": "dft", "energy_above_hull_meV_per_atom": 14, "magnetic_order": "antiferromagnetic"}, "notes_on_the_results": {"notes": ["The plasma frequency is 2.36 eV in the ab plane and 2.68 along c, with a root mean square of 2.47. On their own k-mesh, these sums have 0.84 states per eV and atom at the Fermi level.", "The resistivity times λ is 19.3 × 10⁻¹⁶ Ω m² in the ab plane and 17.4 along c, with a harmonic mean of 18.6."]}, "run_times": {"this_property": ["r²SCAN single point with band energies, 11 runs (24 atoms, 242 k-points, spin-polarised): from 68 s (bands at 36 k-points) to 3.8 min (bands at 387 k-points) on 16 vCPUs, summing to 29 min.", "BoltzTraP2, band interpolation and Boltzmann transport, 5 runs (24 atoms, 34 bands): from 6 s (162 irreducible k-points) to 16 s (972 irreducible k-points) on 4 vCPUs (AMD EPYC), summing to 45 s.", "Together these used 7.8 vCPU-hours."]}}